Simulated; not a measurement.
{"formula": "V3(P2S6)2", "space_group": "C2", "property": "Bader charges", "method": {"name": "r²SCAN+rVV10, with Bader's analysis of the density", "program": "our DFT code", "known_error": "In our tests on over 100 crystals, our DFT code's and VASP's mean charges of an element differed by 0.01 e in the median, and by about 0.3 e at most, in perchlorates, where our DFT code's match a calculation with all the electrons."}, "notes": ["Sites are numbered by element in the order of the structure's list, and are given only where an element's atoms differ by 0.05 e or more.", "A Bader charge is not an oxidation state: in a salt it's usually smaller, and in an alloy it also counts how the atoms share the space.", "Our own script averages the atoms' charges, and gives any maximum of the density on a bond between two like atoms of a non-metal or metalloid to those atoms.", "Electrons between the atoms, as in an electride, count as an atom's unless the density has a maximum there.", "The remaining notes are on the crystal's structure and ground state.", "Without a U, r²SCAN+rVV10 can turn an insulating sulfide or selenide with moments into a metal, as r²SCAN did GaV₄S₈ in our tests, though most such metals had no gap in HSE06 either.", "r²SCAN+rVV10 can give a metal moments that are too large, or that the real one lacks, and can choose the wrong order."], "caution": "The crystal's structure or ground state is in some doubt; see the notes after the results.", "values": {"mean_charges_e": {"V": 1.43, "P": 1.19, "S": -0.76}, "charges_of_unlike_sites_e": {"V1": 1.34, "V2": 1.34, "V3": 1.61, "P1": 1.12, "P2": 1.27, "S1": -0.67, "S2": -0.81, "S3": -0.8, "S4": -0.77, "S5": -0.8, "S6": -0.7}, "mean_basin_volumes_Å3": {"V": 10.4, "P": 10.9, "S": 25.7}}, "structure": {"cell": {"a": 5.885, "b": 10.238, "c": 12.879, "beta": 99.08}, "sites": [["V", "2a", 0, 0, 0], ["V", "2a", 0, 0.3347, 0], ["V", "2b", 0, 0.8404, 0.5], ["P", "4c", 0.0289, 0.6671, 0.0854], ["P", "4c", 0.031, 0.1632, 0.5849], ["S", "4c", 0.1014, 0.9886, 0.3757], ["S", "4c", 0.1201, 0.1675, 0.8767], ["S", "4c", 0.125, 0.4991, 0.8755], ["S", "4c", 0.1258, 0.6774, 0.3761], ["S", "4c", 0.126, 0.8355, 0.8764], ["S", "4c", 0.1521, 0.3197, 0.3761]], "relaxed_in": "r²SCAN+rVV10", "starting_structure": "a calculated one from the Materials Project"}, "ground_state": {"method": "r²SCAN+rVV10", "program": "our DFT code", "energy_above_hull_meV_per_atom": 14, "magnetic_order": "ferrimagnetic", "kind_of_order_is_decided_in_this_method": false}, "notes_on_the_results": {"notes": ["The remaining notes are on the crystal's structure and ground state.", "The magnetic order is undecided, since the lowest states are too close to rank with confidence."]}, "run_times": {"this_property": ["Our DFT code, r²SCAN+rVV10 single point with Bader charges (19 atoms, 300 k-points, spin-polarised): 2.8 min on 16 vCPUs (AMD EPYC)."]}}